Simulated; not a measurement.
{"formula": "Cs2MgSn3Se8", "space_group": "P2_12_12_1", "property": "an insulator's band gap by Slater's half-occupation idea, a semilocal stand-in for GW", "method": {"name": "the DFT-1/2 method, starting from the crystal as relaxed in r²SCAN+rVV10", "program": "VASP 6.6.1; Quantum ESPRESSO 7.5 for the free atoms' tabulated potentials", "run_in": "PBEsol-1/2", "in_general": "Ferreira, Marques and Teles's method (2008) adds to PBEsol the change in an atom's potential on losing half an electron, cut off to give the widest gap. It is self-consistent, without spin–orbit coupling. Against Tran and Blaha's measured gaps (2017), ours average 0.3 eV too wide for 32 semiconductors (at worst 1.0), and too narrow for five wide-gap oxides (0.5), seven wide-gap halides (1.0), and copper(I) oxide and halides (0.9). Quantum ESPRESSO's atomic code gives that change in the potential, and VASP the levels. Our own scripts trim the change, add it to the PAW data, choose the shells and radii, and find the band edges.", "caveats": ["Its base functional and its rule for d shells were kept here partly because the alternatives overshot measured gaps further, and this crystal may have been among those compared."]}, "caution": "Some of these results are doubtful; see the notes after them.", "structure": {"cell": {"a": 7.93, "b": 12.675, "c": 18.502}, "sites": [["Cs", "4a", 0.2426, 0.1835, 0.1545], ["Cs", "4a", 0.2483, 0.8753, 0.0524], ["Mg", "4a", 0.0171, 0.998, 0.3459], ["Sn", "4a", 0.0043, 0.4822, 0.6525], ["Sn", "4a", 0.232, 0.4289, 0.9848], ["Sn", "4a", 0.2392, 0.4443, 0.3209], ["Se", "4a", 0.0104, 0.1166, 0.9529], ["Se", "4a", 0.0144, 0.1114, 0.739], ["Se", "4a", 0.0268, 0.8791, 0.2329], ["Se", "4a", 0.035, 0.8737, 0.4564], ["Se", "4a", 0.2338, 0.6254, 0.1571], ["Se", "4a", 0.2379, 0.6258, 0.9519], ["Se", "4a", 0.2466, 0.8637, 0.85], ["Se", "4a", 0.2483, 0.6416, 0.3548]], "relaxed_in": "r²SCAN+rVV10", "starting_structure": "a measured one from the Crystallography Open Database"}, "values": {"band_gap_in_PBEsol-1/2_in_eV": 2.02, "excess_of_the_least_direct_gap_over_the_band_gap_in_PBEsol-1/2_in_eV": 0}, "notes_on_the_results": {"notes": ["Band gap in PBEsol-1/2, by VASP, on the structure that r²SCAN+rVV10 gave: 2.02 eV, direct, at Γ.", "In plain PBEsol, the valence top's projection on the atoms' orbitals is 93% Se p. Half an electron was taken from Se 4p.", "The radius was scanned on a coarser k-mesh, where plain PBEsol gives a gap of 1.23 eV. With Se 4p's potential cut off at 1.66, 1.94 and 2.27 Å, the gap is 1.82, 2.01 and 1.96 eV, so 2.04 Å was taken, at the peak of a curve through those.", "With the correction, the projection is 95% Se p at the valence top, and 42% Se p, 40% Sn s and 11% Se s at the conduction bottom. Both edges have much Se p in them. The correction lowers all of a shell's orbitals alike, so the method is unreliable for such a gap.", "Band gap in r²SCAN+rVV10 itself, by our DFT code in the ground state: 1.65 eV, direct, at Γ."], "on_the_method": {"caveats": ["With the correction, the projection is 95% Se p at the valence top, and 42% Se p, 40% Sn s and 11% Se s at the conduction bottom. Both edges have much Se p in them. The correction lowers all of a shell's orbitals alike, so the method is unreliable for such a gap."]}}, "run_times": {"this_calculation": ["VASP, PBEsol-1/2 ground state and band-edge search, with the coarser runs that choose the correction (56 atoms, 6 k-points): 78 min on 60 vCPUs (Intel Xeon)."]}}